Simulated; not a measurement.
{"series": "the step H in the O vacancy → the vacancy + H on a nearby anion, in a cell of charge +1, at the O vacancy of amorphous Al₂O₃ in a stack of Al₂O₃ on cation-terminated In₀.₅Ga₀.₅As(001), by its depth at interface 1, the upper cation-terminated (001) face of In₀.₅Ga₀.₅As under Al₂O₃", "what_changes": "its depth, and with it the local bonds and strain, which differ from site to site", "about": "These values are gathered from the members' own records, and the series may have further members that aren't given here. A pair of members is compared in the methods that have both. The methods disagree on it if two put it in opposite orders, each by more than any stated margin, and it's otherwise too close to tell if one is within that margin. Signs are counted likewise. A percentage is null where the mean size is within the margin. Agreement between methods doesn't show that they're right.", "quantities": [{"quantity": "the barrier from the start, in eV", "methods_and_checks": ["Plane-wave PAW DFT, with waves that fade out about a cutoff of 510 eV and end at 561, the one k-point (¼, ¼, ¼) and 0.01 eV of Gaussian smearing. A learned potential proposed each route, and r²SCAN and HSE06 each relaxed its ends and its elastic band, unless a member's note says otherwise. The other hybrids are single points on HSE06's path, and the other functionals on r²SCAN's. Each member has its own lowest route, so the partner atoms can differ, as well as what the series changes. A route has a start and an end. Each is this route's own local minimum, with the reactants or the products side by side, and their lowest form can lie well under it. Against 10 measured activation energies of H₂'s reaction with dangling bonds and of the H's loss, with zero-point terms, HSE06 was 0.35 eV off on average (16% of their size). That missed our marks, but beat predicting no change between like cases. The others' mean misses were: HISS 0.36 eV (17%), r²SCAN 0.39 eV (18%). At the Si and Ge of a channel, its barriers counted from H₂ in the gas were on average 0.33 eV too low (21%), and its energies to free an H atom 0.48 eV too high (18%). Some of the measured barriers count from H₂ dissolved in the oxide, which could move that first error by 0.1 eV (6%) either way. Those are all in Si, SiGe, SiC or SiO₂, and no other material's, passivant's or step's energy was checked. On Al₂O₃ on cation-terminated In₀.₅Ga₀.₅As(001): The disorder of so small a cell leaves a built-in field of about 0.5 V/nm in the film, in HSE06, which shifts its levels with depth."], "members": [{"member": "at a depth of -0.1 Å (O106, which was bonded to one Al, one Ga and one In)", "note": "The two paths differ in whether In101–O167 changes, so some of the functionals' spread may come from that.", "HSE06": 1.49, "HISS": 1.73, "r²SCAN": 1.45}, {"member": "at a depth of 1.0 Å (O137, which was bonded to two Al)", "HSE06": 2.42, "HISS": 2.69, "r²SCAN": 2.48}, {"member": "at a depth of 2.0 Å (O184, which was bonded to two Al and one In)", "note": "In r²SCAN another route's start, with the reactants placed otherwise, lies 1.23 eV under this one's, so the barrier from there is that much higher. In r²SCAN another route's end, with the products placed otherwise, lies 0.27 eV under this one's, so the barrier from there is that much higher. The two paths differ in whether In99–H263 changes, so some of the functionals' spread may come from that.", "HSE06": 0.65, "HISS": 0.72, "r²SCAN": 0.69}, {"member": "at a depth of 5.8 Å (O131, which was bonded to three Al)", "note": "In r²SCAN another route's end, with the products placed otherwise, lies 0.17 eV under this one's, so the barrier from there is that much higher. The two paths differ in whether Al181–H263 changes, so some of the functionals' spread may come from that.", "HSE06": 2.4, "HISS": 2.58, "r²SCAN": 2.44}], "agreement": {"margin": 0.05, "all methods": {"on_each_member's_sign": {"agree": 4, "disagree": 0}, "on_each_pair's_order": {"agree": 5, "disagree": 0, "too_close_to_tell": 1}}, "HISS against HSE06": {"on_each_member's_sign": {"agree": 4, "disagree": 0}, "on_each_pair's_order": {"agree": 5, "disagree": 0, "too_close_to_tell": 1}, "mean_difference": 0.19, "mean_absolute_difference_as_percent_of_the_mean_size": 10.9, "mean_absolute_difference_in_changes_between_members_as_percent_of_their_mean_size": 10.6}, "r²SCAN against HSE06": {"on_each_member's_sign": {"agree": 4, "disagree": 0}, "on_each_pair's_order": {"agree": 5, "disagree": 0, "too_close_to_tell": 1}, "mean_difference": 0.025, "mean_absolute_difference_as_percent_of_the_mean_size": 2.6, "mean_absolute_difference_in_changes_between_members_as_percent_of_their_mean_size": 4.8}}}, {"quantity": "the reverse barrier, in eV", "methods_and_checks": ["Plane-wave PAW DFT, with waves that fade out about a cutoff of 510 eV and end at 561, the one k-point (¼, ¼, ¼) and 0.01 eV of Gaussian smearing. A learned potential proposed each route, and r²SCAN and HSE06 each relaxed its ends and its elastic band, unless a member's note says otherwise. The other hybrids are single points on HSE06's path, and the other functionals on r²SCAN's. Each member has its own lowest route, so the partner atoms can differ, as well as what the series changes. A route has a start and an end. Each is this route's own local minimum, with the reactants or the products side by side, and their lowest form can lie well under it. Against 10 measured activation energies of H₂'s reaction with dangling bonds and of the H's loss, with zero-point terms, HSE06 was 0.35 eV off on average (16% of their size). That missed our marks, but beat predicting no change between like cases. The others' mean misses were: HISS 0.36 eV (17%), r²SCAN 0.39 eV (18%). At the Si and Ge of a channel, its barriers counted from H₂ in the gas were on average 0.33 eV too low (21%), and its energies to free an H atom 0.48 eV too high (18%). Some of the measured barriers count from H₂ dissolved in the oxide, which could move that first error by 0.1 eV (6%) either way. Those are all in Si, SiGe, SiC or SiO₂, and no other material's, passivant's or step's energy was checked. On Al₂O₃ on cation-terminated In₀.₅Ga₀.₅As(001): The disorder of so small a cell leaves a built-in field of about 0.5 V/nm in the film, in HSE06, which shifts its levels with depth."], "members": [{"member": "at a depth of -0.1 Å (O106, which was bonded to one Al, one Ga and one In)", "note": "The two paths differ in whether In101–O167 changes, so some of the functionals' spread may come from that.", "HSE06": 1.69, "HISS": 1.87, "r²SCAN": 1.51}, {"member": "at a depth of 1.0 Å (O137, which was bonded to two Al)", "HSE06": 0.93, "HISS": 1.0, "r²SCAN": 0.81}, {"member": "at a depth of 2.0 Å (O184, which was bonded to two Al and one In)", "note": "In r²SCAN another route's start, with the reactants placed otherwise, lies 1.23 eV under this one's, so the barrier from there is that much higher. In r²SCAN another route's end, with the products placed otherwise, lies 0.27 eV under this one's, so the barrier from there is that much higher. The two paths differ in whether In99–H263 changes, so some of the functionals' spread may come from that.", "HSE06": 0.28, "HISS": 0.31, "r²SCAN": 0.23}, {"member": "at a depth of 5.8 Å (O131, which was bonded to three Al)", "note": "In r²SCAN another route's end, with the products placed otherwise, lies 0.17 eV under this one's, so the barrier from there is that much higher. The two paths differ in whether Al181–H263 changes, so some of the functionals' spread may come from that.", "HSE06": 0.16, "HISS": 0.2, "r²SCAN": 0.07}], "agreement": {"margin": 0.05, "all methods": {"on_each_member's_sign": {"agree": 4, "disagree": 0}, "on_each_pair's_order": {"agree": 6, "disagree": 0}}, "HISS against HSE06": {"on_each_member's_sign": {"agree": 4, "disagree": 0}, "on_each_pair's_order": {"agree": 6, "disagree": 0}, "mean_difference": 0.08, "mean_absolute_difference_as_percent_of_the_mean_size": 10.5, "mean_absolute_difference_in_changes_between_members_as_percent_of_their_mean_size": 9.2}, "r²SCAN against HSE06": {"on_each_member's_sign": {"agree": 4, "disagree": 0}, "on_each_pair's_order": {"agree": 6, "disagree": 0}, "mean_difference": -0.11, "mean_absolute_difference_as_percent_of_the_mean_size": 14.4, "mean_absolute_difference_in_changes_between_members_as_percent_of_their_mean_size": 8.0}}}, {"quantity": "the reaction energy, in eV", "methods_and_checks": ["Plane-wave PAW DFT, with waves that fade out about a cutoff of 510 eV and end at 561, the one k-point (¼, ¼, ¼) and 0.01 eV of Gaussian smearing. A learned potential proposed each route, and r²SCAN and HSE06 each relaxed its ends and its elastic band, unless a member's note says otherwise. The other hybrids are single points on HSE06's path, and the other functionals on r²SCAN's. Each member has its own lowest route, so the partner atoms can differ, as well as what the series changes. A route has a start and an end. Each is this route's own local minimum, with the reactants or the products side by side, and their lowest form can lie well under it. Against 10 measured activation energies of H₂'s reaction with dangling bonds and of the H's loss, with zero-point terms, HSE06 was 0.35 eV off on average (16% of their size). That missed our marks, but beat predicting no change between like cases. The others' mean misses were: HISS 0.36 eV (17%), r²SCAN 0.39 eV (18%). At the Si and Ge of a channel, its barriers counted from H₂ in the gas were on average 0.33 eV too low (21%), and its energies to free an H atom 0.48 eV too high (18%). Some of the measured barriers count from H₂ dissolved in the oxide, which could move that first error by 0.1 eV (6%) either way. Those are all in Si, SiGe, SiC or SiO₂, and no other material's, passivant's or step's energy was checked. On Al₂O₃ on cation-terminated In₀.₅Ga₀.₅As(001): The disorder of so small a cell leaves a built-in field of about 0.5 V/nm in the film, in HSE06, which shifts its levels with depth."], "members": [{"member": "at a depth of -0.1 Å (O106, which was bonded to one Al, one Ga and one In)", "note": "The two paths differ in whether In101–O167 changes, so some of the functionals' spread may come from that.", "HSE06": -0.2, "HISS": -0.15, "r²SCAN": -0.06}, {"member": "at a depth of 1.0 Å (O137, which was bonded to two Al)", "HSE06": 1.49, "HISS": 1.69, "r²SCAN": 1.67}, {"member": "at a depth of 2.0 Å (O184, which was bonded to two Al and one In)", "note": "In r²SCAN another route's start, with the reactants placed otherwise, lies 1.23 eV under this one's, so the barrier from there is that much higher. In r²SCAN another route's end, with the products placed otherwise, lies 0.27 eV under this one's, so the barrier from there is that much higher. The two paths differ in whether In99–H263 changes, so some of the functionals' spread may come from that.", "HSE06": 0.37, "HISS": 0.41, "r²SCAN": 0.46}, {"member": "at a depth of 5.8 Å (O131, which was bonded to three Al)", "note": "In r²SCAN another route's end, with the products placed otherwise, lies 0.17 eV under this one's, so the barrier from there is that much higher. The two paths differ in whether Al181–H263 changes, so some of the functionals' spread may come from that.", "HSE06": 2.24, "HISS": 2.38, "r²SCAN": 2.37}], "agreement": {"margin": 0.05, "all methods": {"on_each_member's_sign": {"agree": 4, "disagree": 0}, "on_each_pair's_order": {"agree": 6, "disagree": 0}}, "HISS against HSE06": {"on_each_member's_sign": {"agree": 4, "disagree": 0}, "on_each_pair's_order": {"agree": 6, "disagree": 0}, "mean_difference": 0.107, "mean_absolute_difference_as_percent_of_the_mean_size": 10.0, "mean_absolute_difference_in_changes_between_members_as_percent_of_their_mean_size": 6.8}, "r²SCAN against HSE06": {"on_each_member's_sign": {"agree": 4, "disagree": 0}, "on_each_pair's_order": {"agree": 6, "disagree": 0}, "mean_difference": 0.135, "mean_absolute_difference_as_percent_of_the_mean_size": 12.6, "mean_absolute_difference_in_changes_between_members_as_percent_of_their_mean_size": 3.3}}}]}